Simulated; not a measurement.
{"formula": "ScB12", "space_group": "Fm-3m", "property": "surface energy and work function", "of": {"face": "(1 1 0)", "termination": "half a plane of ScB2, with 5 B at 0.88 Å beneath it as cut"}, "method": {"name": "r²SCAN on a slab", "program": "dft", "known_error": "In our r²SCAN tests, work functions were 0.2 eV too low on average and up to 0.7 (37 faces of 16 crystals), and five elements' mean surface energies within 21% of measurement; compounds' are untested."}, "notes": ["The surface stress is rough: in our test on one face of a metal, it went from 0.8 to 1.9 N/m with the mesh and the thickness.", "The cut leaves half of one plane on each side, and a face that ends in a whole plane can have very different values.", "The slab is bare and stoichiometric. A learned potential (PET-OMat) chose its cut and starting positions, from which r²SCAN relaxed it, with its middle held. A reconstruction may have been missed, and no other thickness was tried."], "caution": "Some of these results are doubtful; see the notes after them.", "structure": {"cell": {"a": 7.4}, "sites": [["Sc", "4a", 0, 0, 0], ["B", "48i", 0.5, 0.1693, 0.1693]], "relaxed_in": "r²SCAN", "starting_structure": "a measured one from the Crystallography Open Database", "slab": {"atoms": 104, "thickness_A": 10.5, "surface_cell": {"a": 5.23, "b": 14.8, "gamma": 90.0}}}, "values": {"surface_energy_J_per_m2": 2.62, "work_function_eV": 4.0, "tensile_surface_stress_averaged_over_directions_N_per_m": 3.5, "outer_atoms_move_out_from_slab_middle_A": {"Sc": -0.24, "B": -0.02}}, "ground_state": {"method": "r²SCAN", "program": "dft", "energy_above_hull_meV_per_atom": 0, "magnetic_order": "none"}, "notes_on_the_results": {"notes": ["Relaxing forms new B–B bonds of 1.69 Å in place of severed ones.", "It moves B atoms by up to 1.7 Å, so the values are of a face that has rearranged, and may no longer end as it was cut.", "The cut breaks 36.2 Sc–B (2.75 Å) and 25.8 B–B (1.69 to 1.77 Å) bonds per nm², for the two new faces together."]}, "run_times": {"this_property": ["The learned potential PET-OMat, first guess at the structure, which DFT may not use (13 atoms): 7 s on 4 vCPUs (AMD EPYC).", "The learned potential PET-OMat, screening and relaxations of candidate slabs, 3 runs (at most 112 atoms): from 99 s (1 face) to 5.8 min (7 faces) on 16 vCPUs, summing to 9.7 min.", "r²SCAN relaxation in a fixed cell, 3 runs (cell with vacuum): from 30 s (39 atoms, 49 k-points, 5 steps) to 3.8 min (104 atoms, 21 k-points, 7 steps) on 16 vCPUs, summing to 5.8 min.", "r²SCAN single point, 4 runs: from 14 s (39 atoms, 121 k-points, cell with vacuum) to 79 s (104 atoms, 44 k-points, cell with vacuum) on 16 vCPUs (AMD EPYC), summing to 2.5 min.", "r²SCAN single point, 2 runs (13 atoms): 31 s (1,936 k-points) and 36 s (2,178 k-points) on 4 vCPUs (AMD EPYC).", "Together these used 4.9 vCPU-hours.", "These runs were for 3 cuts of its faces together."]}}